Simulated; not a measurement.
{"formula": "SmCuOTe", "space_group": "P4/nmm", "property": "refractive index and optical absorption", "method": {"name": "r²SCAN by independent particles, moved to HSE06's gap, without excitons, local fields, phonons or spin–orbit coupling", "program": "our DFT code", "known_error": "We have no test with 4f electrons held in the core, and in our tests on 54 other crystals with direct gaps over 1.2 eV, it missed the refractive index measured below the gap by 3% on average."}, "notes": ["If p, d or f levels of Te form a band edge, spin–orbit coupling mixes them, which can brighten a weak or forbidden transition, though not one that parity forbids, and can shrink the spread between polarisations. The 4f electrons of Sm are held in the core, so every transition from or to them is missing, and the real crystal can absorb light below these onsets.", "The onsets share the error of HSE06's gap. In our tests on 80 compounds of Cu or Ag, HSE06 missed the measured gap by 0.35 eV on average, and was usually too narrow.", "The remaining notes are on the crystal's structure and ground state.", "Sm is calculated as trivalent, with its 4f electrons held in the core, so their moment and levels are left out. Its PAW file is pslibrary's, regenerated with an added f projector that was set by agreement with VASP.", "Sm's empty 4f level may really lie below the conduction band, and narrow the gap.", "r²SCAN puts Cu's and Ag's filled d levels too high, so such a compound's gap is typically 0.6 to 1.1 eV too narrow, and can close.", "With spin–orbit coupling a gap in r²SCAN is usually too narrow, so it needn't be nearer the real one than the gap without.", "The ground state's values with spin–orbit coupling are our DFT code's without it, plus the changes that VASP finds in r²SCAN, since our DFT code can't add it with our PAW files that hold 4f electrons in the core."], "caution": "Some of these results are doubtful; see the notes after them.", "values": {"refractive_index_at_long_wavelengths": 2.79, "electronic_permittivity": 7.79, "refractive_index_at_589_nm": 3.05, "refractive_index_at_589_nm_by_polarisation": {"across c": 3.08, "along c": 3.0}, "birefringence_at_long_wavelengths": 0.054, "birefringence_at_589_nm": 0.087, "abbe_number": null, "onset_of_direct_absorption_at_1_per_μm_eV": 2.78, "onset_above_band_gap_eV": 0.59, "onset_of_direct_absorption_at_10_per_μm_eV": 3.19, "direct_absorption_at_589_nm_per_μm": 0, "efficiency_of_an_ideal_solar_cell_0.5_μm_thick_by_direct_absorption_percent": 5.7}, "structure": {"origin_choice": 2, "cell": {"a": 4.056, "c": 9.39}, "sites": [["Sm", "2c", 0.25, 0.25, 0.3803], ["Cu", "2a", 0.75, 0.25, 0], ["O", "2b", 0.75, 0.25, 0.5], ["Te", "2c", 0.25, 0.25, 0.8188]], "relaxed_in": "r²SCAN", "starting_structure": "a calculated one from the Open Quantum Materials Database"}, "ground_state": {"method": "r²SCAN", "program": "our DFT code", "energy_above_hull_meV_per_atom": 30, "magnetic_order_without_4f_moments": "none"}, "notes_on_the_results": {"notes": ["Every transition is moved up by 0.44 eV, which makes the least direct gap 2.61 eV, as in HSE06. The band gap in HSE06 is 2.19 eV, and without phonons nothing is absorbed between the two.", "The transition across r²SCAN's least direct gap, at Γ, is forbidden or nearly so: its Kane energy 2|p|²/m is under 0.01 eV. The first transition at that point whose mean Kane energy is 1 eV or more lies 0.13 eV higher.", "Some polarisation reaches 1 per μm at 2.76 eV, and at 3.16 eV all of them do, a spread of 0.39 eV. By axis, it is first reached at 2.76 eV across c and 3.16 eV along c.", "Up to 10 eV, the mean ε₂, smoothed by 0.1 eV, has peaks of 7.3 at 3.4 eV, 18 at 4.3 eV and 12 at 6.7 eV.", "The mean index rises by 0.2706 from 656 to 486 nm, for an Abbe number of 7.6, which doesn't count, since the crystal absorbs at or near those wavelengths.", "Sunlight (AM1.5G) offers 10.8 mA/cm² above the band gap of 2.19 eV, of which a film 500 nm thick on a mirror, with no reflection at its front, absorbs 3.3 by direct transitions. With only the radiative loss of a perfect absorber with that gap, a film's efficiency would be 5.7%. With so indirect a gap a real film also absorbs with a phonon's help, as silicon does, and could be far more efficient.", "Spin–orbit coupling, which is left out, narrows the least direct gap by an estimated 0.19 eV, and may move the onsets by as much.", "The remaining notes are on the crystal's structure and ground state.", "The ground state's band edges weren't searched for again with spin–orbit coupling, so its gap with that may be too wide."]}, "run_times": {"this_property": ["Our DFT code, HSE06 single point with band energies (8 atoms, 64 k-points, bands at 1 k-point): 43 s on 16 vCPUs (Intel Xeon).", "Our DFT code, r²SCAN single point with independent-particle optics (8 atoms, 100 k-points, 50-point k-mesh for the optics, 93 bands, k·p interpolation between the k-points): 87 s on 4 vCPUs (Intel Xeon).", "Our DFT code, r²SCAN single point with independent-particle optics (8 atoms, 100 k-points, 1 k-point for the optics, 24 empty bands): 16 s on 4 vCPUs (Intel Xeon).", "Together these used 18 vCPU-minutes."]}}